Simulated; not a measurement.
{"title": "BH₃(g) + Cl* → BH₂* + HCl(g), at a surface Ge atom on Cl-covered Ge(110)", "sort": "exchange with a surface group", "process": "epitaxy on Ge from the vapour, or its doping, pretreatment or contamination", "equation": "BH₃(g) + Cl* → BH₂* + HCl(g)", "surface": "Cl-covered Ge(110): unreconstructed. Each dangling bond bears Cl. That layer is crowded, so taking an atom from it also relieves strain. The site is a surface Ge atom. In the equation, * marks a group on the surface.", "molecules": ["borane"], "series": [{"series": "exchange with a surface group, as the reaction changes (crystal: Ge; face: (110); cover of the other sites: Cl; at a surface Ge atom)", "what_changes": "the reaction", "here": "BH₃(g) + Cl* → BH₂* + HCl(g)"}, {"series": "exchange with a surface group, as the crystal changes (reaction: BH₃(g) + Cl* → BH₂* + HCl(g); face: (110); cover of the other sites: Cl)", "what_changes": "the crystal", "here": "Ge, at a surface Ge atom"}, {"series": "exchange with a surface group, as the face changes (reaction: BH₃(g) + Cl* → BH₂* + HCl(g); crystal: Ge; cover of the other sites: Cl; at a surface Ge atom)", "what_changes": "the face", "here": "(110)"}], "method": {"slab": "The slab has 5 atomic layers, and was built at the bulk's r²SCAN+rVV10 lattice constants. Its lowest layer is held, as is the underside's ending of H. The top's reconstruction and cover were chosen, and weren't tested against others. For this record DFT relaxed all but the 24 held atoms of the slab's 84 (Ge₆₀H₁₂Cl₁₂), in a periodic cell of 12.00 by 11.31 Å at 90° (1.36 nm²) that is 27.5 Å high.", "dft": "Plane-wave PAW DFT in our DFT code, with a cutoff of 510 eV (around which the plane waves fade out), a 2×2 mesh of k-points shifted from Γ by 0.5 and 0.5 of a step, Gaussian smearing of 0.02 eV and a dipole correction. Each gas is one molecule in a box, at the same cutoff. Structures were converged on r²SCAN+rVV10's own forces, to 0.03 eV/Å unless a doubt says otherwise, by our optimiser, in which a learned potential only chooses the next point. Each energy is then a single point with a search for lower electronic states, magnetic ones included. The values in HSE06-D3(BJ), rev-vdW-DF2, RPBE and ωB97M-V are such single points on r²SCAN+rVV10's structures, and not those methods' own minima or saddles. RPBE has no dispersion term, so can put a state that dispersion binds, as it does a large adsorbed molecule, far too high.", "search": "Paths were searched with the potential PET-MAD (PET-MAD-S 1.6, learned from r²SCAN without spin), with D3(BJ) added. From 1 choice of reacting atoms it relaxed 336 poses with the bonds half made, tried to climb from 52 of them to saddles, and drove the bonds from 78 other starts, and found 4 paths, repeats included. One of the lowest paths was then tried in DFT. A path, or another reaction altogether, may exist.", "zero_point_terms": "They are harmonic, from the vibrations of 9 atoms at and around the reacting bonds, with all the others held. Each is for r²SCAN+rVV10's own states, and needn't suit a method whose value is between others. ", "warnings": "The optimiser's points go through the program's interface for dynamics, which can warn of a trajectory's energy whenever the search jumps to an unrelated structure. A real change of electronic state at a given structure shows against its single point, and is then listed as a doubt."}, "known_errors": ["This sort of step hasn't been checked against measurements. Where 17 of our saddles' energies from the gas were set against experiments, mostly for small molecules on silicon and metals, r²SCAN+rVV10 was off by 0.38 eV on average (70% of their mean size), and too low in 16. On the same structures the error was 0.30 eV (55%) in rev-vdW-DF2, 0.28 eV (51%) in RPBE.", "In 94 random steps of this kind, a second search with two to four times the tries found a path more than 0.1 eV lower, or one with no barrier, in 6, where barriers averaged 1.0 eV. Six slower ones hadn't ended, and neither search can find a mechanism that wasn't among its routes.", "On our structures, mostly of non-metals, VASP's single points repeated 133 of r²SCAN+rVV10's barriers to 0.008 eV on average (1% of their mean size), and 159 reaction energies to 0.012 eV (1%). A finer k-mesh moved such values by under 0.01 eV on average (under 1%), and by 0.17 eV at most.", "Energies are electronic ones, extrapolated to no smearing, with no zero-point, thermal or entropy terms and no spin–orbit coupling. They hold for this slab and coverage, and the slab's size wasn't varied for this case."], "reacting_bonds": {"where_the_product's_search_began": "the two bonds swap partners", "bonds_to_form": ["B85–Ge8", "H86–Cl83"], "bonds_to_break": ["B85–H86", "Ge8–Cl83"]}, "outcome": "No path for this step was found, so the barrier is unknown. One search ended thus: “The path has a hump, at which no saddle was found.” The product is the lowest that a separate search with the potential found, relaxed by DFT.", "values": [{"quantity": "barrier", "definition": "No path was found.", "eV": null}, {"quantity": "adsorption energy", "definition": "The energy of the adsorbed complex less that of the reactants apart. It's negative where the gas binds, before it reacts. Only places near the reacting sites were searched.", "eV": {"r²SCAN+rVV10": -0.24, "HSE06-D3(BJ)": -0.16, "rev-vdW-DF2": -0.29, "RPBE": 0.08, "ωB97M-V": -0.19}, "agreement": "The slab's 4 methods with dispersion agree on the sign, and span 0.13 eV, or 54% of r²SCAN+rVV10's value. RPBE, without dispersion, has the opposite sign to r²SCAN+rVV10.", "zero_point_term_to_add_eV": {"r²SCAN+rVV10": 0.08}}, {"quantity": "reaction energy", "definition": "The energy of the products apart less that of the reactants apart. It's negative where the step releases energy.", "eV": {"r²SCAN+rVV10": -0.19, "HSE06-D3(BJ)": -0.18, "rev-vdW-DF2": -0.38, "RPBE": -0.39, "ωB97M-V": -0.03}, "agreement": "The slab's 4 methods with dispersion agree on the sign, and span 0.35 eV, or 184% of r²SCAN+rVV10's value. RPBE, without dispersion, has the same sign as r²SCAN+rVV10.", "zero_point_term_to_add_eV": {"r²SCAN+rVV10": 0.04}}], "states": {"about": "All of these are r²SCAN+rVV10's, unless a key names another method. An atom's number is its place in the cell, and a bonded neighbour is any atom within about 1.3 times the sum of the covalent radii, which at a saddle can be a mere contact. Energies count from the surface before the step, with any arriving gas far away. Stiff vibrations are the harmonic ones above 1300 cm⁻¹, of the atoms around the reacting bonds alone. Bader's charges are left out where their basins were doubtful, and on a slab with covalent bonds between like atoms, where their signs can mislead. Löwdin's are on another scale, and are too positive by the electrons that their orbitals miss, as their mean shows. A slab's gap and edges are those of the whole thin slab at its k-points, surface states and underside included, so they aren't the material's own. Those points omit Γ, so they can overstate even the slab's gap, and serve only to compare states. Where a molecule has no bound empty level, its LUMO is a state of its box. The dipole is the whole cell's, and is positive where its positive end is on top.", "in_order": [{"state": "the surface before the step", "is": "a minimum", "lengths_Å": {"Ge8–Cl83": 2.14}, "bonded_neighbours_Å": {"Ge8": "Cl83 2.14, Ge5 2.41, Ge4 2.41, Ge20 2.43", "Cl83": "Ge8 2.14"}, "loewdin_charges_e": {"Ge8": 0.3, "Cl83": -0.18, "mean of all atoms": 0.03}, "gap_eV": {"r²SCAN+rVV10": 1.99, "HSE06-D3(BJ)": 2.4}, "band_edges_from_the_vacuum_eV": {"r²SCAN+rVV10": {"highest_filled": -6.7, "lowest_empty": -4.71}, "HSE06-D3(BJ)": {"highest_filled": -6.96, "lowest_empty": -4.56}}, "dipole_e_Å": -1.37}, {"state": "the arriving gas", "is": "a molecule of BH₃", "lengths_Å": {"B85–H86": 1.19}, "stiff_vibrations_per_cm": [2560, 2691, 2692], "bonded_neighbours_Å": {"B85": "H87 1.19, H88 1.19, H86 1.19", "H86": "B85 1.19"}, "loewdin_charges_e": {"B85": 0.02, "H86": 0.06, "mean of all atoms": 0.05}, "homo_lumo_gap_eV": {"r²SCAN+rVV10": 6.27, "HSE06-D3(BJ)": 7.17}}, {"state": "the adsorbed complex", "is": "a minimum off the path, the lowest that was found with the gas whole, which may lie at another site", "energy_eV": -0.24, "lengths_Å": {"B85–H86": 1.19, "B85–Cl83": 2.56, "H87–Cl83": 2.72}, "stiff_vibrations_per_cm": [2550, 2664, 2684], "bonded_neighbours_Å": {"Cl83": "Ge8 2.18", "B85": "H86 1.19, H88 1.19, H87 1.19", "H86": "B85 1.19", "H87": "B85 1.19"}, "loewdin_charges_e": {"Cl83": -0.1, "B85": -0.12, "H86": 0.05, "H87": 0.06, "mean of all atoms": 0.03}, "gap_eV": {"r²SCAN+rVV10": 1.91, "HSE06-D3(BJ)": 2.32}, "dipole_e_Å": -1.5}, {"state": "the surface after the step", "is": "a minimum", "lengths_Å": {"B85–Ge8": 2.1}, "stiff_vibrations_per_cm": [2606, 2708], "bonded_neighbours_Å": {"Ge8": "B85 2.10, Ge20 2.42, Ge4 2.42, Ge5 2.43", "B85": "H88 1.19, H87 1.19, Cl80 2.04, Ge8 2.10"}, "loewdin_charges_e": {"Ge8": 0.15, "B85": -0.32, "mean of all atoms": 0.03}, "gap_eV": {"r²SCAN+rVV10": 1.79, "HSE06-D3(BJ)": 2.19}, "band_edges_from_the_vacuum_eV": {"r²SCAN+rVV10": {"highest_filled": -6.57, "lowest_empty": -4.78}, "HSE06-D3(BJ)": {"highest_filled": -6.82, "lowest_empty": -4.63}}, "dipole_e_Å": -1.29, "other_bonds_since_the_reactants": "Cl80–B85 formed"}, {"state": "the leaving gas", "is": "a molecule of HCl", "lengths_Å": {"H86–Cl83": 1.28}, "stiff_vibrations_per_cm": [2974], "bonded_neighbours_Å": {"Cl83": "H86 1.28", "H86": "Cl83 1.28"}, "loewdin_charges_e": {"Cl83": -0.19, "H86": 0.28, "mean of all atoms": 0.05}, "homo_lumo_gap_eV": {"r²SCAN+rVV10": 7.77, "HSE06-D3(BJ)": 8.29}}]}, "structures": {"about": "Positions in Å of the reacting groups and the atoms that hold them, with the vacuum along +z. The slab is periodic in its plane, so two bonded atoms may be printed a cell apart. The minima and saddles are r²SCAN+rVV10's.", "the surface before the step": "Ge4 2.00 4.28 15.14; Ge5 6.00 4.28 15.14; Ge8 4.00 5.62 15.14; Ge20 4.00 7.09 13.20; Cl80 2.00 9.08 17.10; Cl83 4.00 6.48 17.10", "the surface after the step": "Ge4 2.07 4.38 15.10; Ge5 5.81 4.46 15.28; Ge8 3.89 5.95 15.34; Ge20 4.01 7.04 13.18; Cl80 2.53 8.68 16.99; B85 3.40 6.85 17.17; H87 2.49 6.21 17.62; H88 4.34 7.08 17.85"}, "run_times": ["relaxations with the learned potential PET-MAD and D3(BJ) (84 atoms): 39 s on 8 vCPUs (AMD EPYC).", "search for the step's paths with the learned potential PET-MAD and D3(BJ), 2 runs (88 atoms): 2,563 to 7,049 s each on 16 vCPUs (Intel Xeon).", "search for the lowest product with the learned potential PET-MAD and D3(BJ) (88 atoms): 203 s on 16 vCPUs (Intel Xeon).", "r²SCAN+rVV10 relaxation in our DFT code, with the learned potential PET-MAD choosing the steps, 5 runs (84 to 88 atoms): 71 to 341 s each on 16 vCPUs (AMD EPYC, Intel Xeon).", "r²SCAN+rVV10 single point in our DFT code, with a search for lower electronic states, 5 runs (84 to 88 atoms): 143 to 312 s each on 16 vCPUs (AMD EPYC, AMD EPYC 9755, Intel Xeon, Intel Xeon 6975P-C).", "r²SCAN+rVV10 relaxation of a molecule in our DFT code, with the learned potential PET-MAD choosing the steps, 2 runs (2 to 4 atoms): 18 to 41 s each on 8 vCPUs (AMD EPYC, Intel Xeon).", "r²SCAN+rVV10 single point of a molecule in our DFT code, with a search for lower electronic states, 2 runs (2 to 4 atoms): 15 to 20 s each on 8 vCPUs (AMD EPYC, AMD EPYC 9755).", "rev-vdW-DF2 single point of a molecule in our DFT code, with a search for lower electronic states, 2 runs (2 to 4 atoms): 9 to 13 s each on 8 vCPUs (AMD EPYC).", "RPBE single point of a molecule in our DFT code, with a search for lower electronic states, 2 runs (2 to 4 atoms): 6 to 7 s each on 8 vCPUs (AMD EPYC).", "HSE06-D3(BJ) single point of a molecule in our DFT code, with a search for lower electronic states, 2 runs (2 to 4 atoms): 12 s each on 8 vCPUs (AMD EPYC).", "ωB97M-V single point of a molecule in our DFT code, with a search for lower electronic states, 2 runs (2 to 4 atoms): 25 to 38 s each on 8 vCPUs (AMD EPYC, Intel Xeon).", "rev-vdW-DF2 single point in our DFT code, with a search for lower electronic states, 5 runs (84 to 88 atoms): 103 to 188 s each on 16 vCPUs (AMD EPYC, Intel Xeon).", "RPBE single point in our DFT code, with a search for lower electronic states, 5 runs (84 to 88 atoms): 72 to 197 s each on 16 vCPUs (AMD EPYC, Intel Xeon).", "HSE06-D3(BJ) single point in our DFT code, with a search for lower electronic states, 2 runs (84 to 86 atoms): 1,089 to 1,514 s each on 16 vCPUs (AMD EPYC, Intel Xeon).", "ωB97M-V single point in our DFT code, with a search for lower electronic states, 2 runs (84 to 86 atoms): 2,887 to 2,954 s each on 16 vCPUs (AMD EPYC).", "r²SCAN+rVV10 force constants by finite differences in our DFT code, 5 runs (84 to 88 atoms): 500 to 2,086 s each on 16 vCPUs (AMD EPYC, Intel Xeon).", "r²SCAN+rVV10 force constants by finite differences in our DFT code, 2 runs (2 to 4 atoms): 27 to 39 s each on 8 vCPUs (AMD EPYC).", "r²SCAN+rVV10 search for saddles and their ends in our DFT code, with the learned potential PET-MAD choosing the steps (88 atoms): 2,484 s on 16 vCPUs (AMD EPYC).", "HSE06-D3(BJ) single point in our DFT code, with a search for lower electronic states (84 atoms): 20 s on one H200.", "ωB97M-V single point in our DFT code, with a search for lower electronic states (84 atoms): 62 s on one H200.", "HSE06-D3(BJ) single point in our DFT code, with a search for lower electronic states, 2 runs (86 to 88 atoms): 27 to 31 s each on one H100.", "ωB97M-V single point in our DFT code, with a search for lower electronic states, 2 runs (86 to 88 atoms): 74 to 75 s each on one H100."]}